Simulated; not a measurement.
{"formula": "NbRu6Ga5", "space_group": "Cmmm", "property": "electric field gradients and quadrupole couplings", "method": {"name": "r²SCAN", "program": "dft", "known_error": "In our tests on 74 crystals, 83 quadrupole couplings of various elements lay typically 10% from the measured ones, and within 25% four times in five, though small ones can be far off."}, "notes": ["The gradients are for atoms at rest. Vzz is the tensor's principal value of largest size. A coupling is the size of eQVzz/h, for the isotope's tabulated quadrupole moment Q (Stone, IAEA, INDC(NDS)-0833, 2021). A site's number counts its element's sites in the structure's order."], "caution": "Some of these results are doubtful; see the notes after them.", "structure": {"cell": {"a": 4.287, "b": 12.785, "c": 6.059}, "sites": [["Nb", "2a", 0, 0, 0], ["Ru", "4l", 0, 0.5, 0.2584], ["Ru", "8n", 0, 0.1704, 0.2521], ["Ga", "2d", 0, 0, 0.5], ["Ga", "4i", 0, 0.3367, 0], ["Ga", "4j", 0, 0.3351, 0.5]], "relaxed_in": "r²SCAN", "starting_structure": "a calculated one from the Alexandria database"}, "values": {"sites": {"Nb": {"Vzz_1e21_V_per_m2": -0.36, "asymmetry": 0.01, "isotope": "93Nb", "quadrupole_coupling_size_MHz": 2.77, "highest_NQR_line_MHz": 0.461}, "Ru1": {"Vzz_1e21_V_per_m2": 1.84, "asymmetry": 0.51, "isotope": "101Ru", "quadrupole_coupling_size_MHz": 20.5, "highest_NQR_line_MHz": 5.88}, "Ru2": {"Vzz_1e21_V_per_m2": 1.44, "asymmetry": 0.75, "isotope": "101Ru", "quadrupole_coupling_size_MHz": 16.0, "highest_NQR_line_MHz": 4.42}, "Ga1": {"Vzz_1e21_V_per_m2": -2.66, "asymmetry": 0.53, "Vzz_axis": "along c", "isotope": "69Ga", "quadrupole_coupling_size_MHz": 11.0, "highest_NQR_line_MHz": 5.76}, "Ga2": {"Vzz_1e21_V_per_m2": 1.43, "asymmetry": 0.19, "Vzz_axis": "along c", "isotope": "69Ga", "quadrupole_coupling_size_MHz": 5.92, "highest_NQR_line_MHz": 2.98}, "Ga3": {"Vzz_1e21_V_per_m2": -0.71, "asymmetry": 0.57, "Vzz_axis": "along b", "isotope": "69Ga", "quadrupole_coupling_size_MHz": 2.93, "highest_NQR_line_MHz": 1.54}}}, "ground_state": {"method": "r²SCAN", "program": "dft", "energy_above_hull_meV_per_atom": 0, "magnetic_order": "none"}, "notes_on_the_results": {"notes": ["By Löwdin's projections, Ga1's p orbital along the axis of Vzz holds 0.81 electrons, and the two across it 0.71 each on average; Ga2's p orbital along the axis of Vzz holds 0.72 electrons, and the two across it 0.76 each on average; Ga3's p orbital along the axis of Vzz holds 0.74 electrons, and the two across it 0.73 each on average. These counts move charge from anions to cations, so they compare only between sites with like neighbours, and to about 0.03 electron. In our tests an imbalance of under 0.2 electron followed the gradient poorly.", "At Nb, Ru1 and Ru2, a coarser mesh of k-points may change the gradient by up to a quarter, or by 0.04 × 10²¹ V/m² where it is small."]}, "run_times": {"this_property": ["r²SCAN single point with electric field gradients (12 atoms, 1,050 k-points): 16 s on 16 vCPUs (AMD EPYC).", "r²SCAN single point with electric field gradients (12 atoms, 540 k-points): 30 s on 4 vCPUs (AMD EPYC).", "r²SCAN single point (12 atoms, 540 k-points): 62 s on 4 vCPUs (Intel Xeon).", "Together these used 10 vCPU-minutes."]}}